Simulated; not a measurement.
{"formula": "NiMn2Te3", "space_group": "P2_1/m", "property": "band gap", "method": {"name": "HSE06, without phonons or spin–orbit coupling", "program": "dft", "known_error": "In our tests HSE06 left no gap in two magnets that are measured to have one of about 1 eV or more."}, "notes": ["The calculation keeps the crystal's symmetry, so it could miss a gap that needs orbitals or charges to order, or atoms to pair.", "The remaining notes are on the crystal's structure and ground state.", "r²SCAN+rVV10 can give a metal moments that are too large, or that the real one lacks, and can choose the wrong order.", "r²SCAN's large moments on Mn made several metals' volumes over 5% too large in our tests."], "structure": {"cell": {"a": 7.513, "b": 3.961, "c": 10.2, "beta": 103.74}, "sites": [["Ni", "2e", 0.0483, 0.25, 0.4308], ["Mn", "2e", 0.1735, 0.25, 0.6983], ["Mn", "2e", 0.6217, 0.25, 0.0859], ["Te", "2e", 0.5473, 0.25, 0.8141], ["Te", "2e", 0.7426, 0.25, 0.4971], ["Te", "2e", 0.9852, 0.25, 0.1756]], "relaxed_in": "r²SCAN+rVV10", "starting_structure": "a calculated one from the Open Quantum Materials Database"}, "values": {"band_gap_eV": 0.0}, "ground_state": {"method": "r²SCAN+rVV10", "program": "dft", "energy_above_hull_meV_per_atom": 38, "band_gap_eV": 0.0, "band_gap_with_spin_orbit_eV": 0.0, "magnetic_order": "antiferromagnetic"}, "run_times": {"this_property": ["HSE06 single point with band energies, 2 runs (24 atoms, 30 k-points, bands at 12 k-points, spin-polarised): 3.7 min each on 32 vCPUs (Intel Xeon).", "PBEsol+U single point, 8 runs (24 atoms, 6 k-points, spin-polarised): 18 to 26 s each on 4 vCPUs (Intel Xeon), summing to 2.9 min.", "PBEsol+U search for the lowest filling of the orbitals (24 atoms, 6 k-points, spin-polarised, light settings): 61 s on 4 vCPUs (Intel Xeon).", "Together these used 4.2 vCPU-hours."]}}